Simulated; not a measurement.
{"formula": "C16H10BrNO3", "space_group": "P-1", "property": "relaxed structure and formation energy", "method": {"name": "r²SCAN+rVV10", "program": "dft", "known_error": "On molecular and organic crystals with hydrogen in our tests, none with a Hubbard U, it put 14 formation energies 0.1 eV per atom below their measured enthalpies, and made volumes 5% too small, on average. Its competing phases and elements may have used any of our builds. Put on one zero, their energies agreed within 0.13 meV per atom in nine of ten, but about one magnetic run in fifty ended in another state."}, "notes": ["The hull is built from a list of measured and predicted phases of these elements, in the same method. Most of those were relaxed by a learned potential and then loosely by DFT, which in a few left the potential's cell as it was.", "The formation energy leaves out zero-point energy, which matters with so much hydrogen, and in our tests those of compounds rich in N–H bonds lay 0.06 to 0.19 eV per atom below their measured enthalpies.", "The cohesive energy is relative to free atoms, and not to free molecules.", "An organic compound can lie far above the hull and still keep, since its bonds change only over high barriers.", "The groups are judged by their atoms' distances, and leave out bonds to metals.", "A label such as C1 counts that element's sites, in the structure's order.", "The formation energy is relative to graphite, H₂ molecules, O₂ molecules, N₂ molecules and solid Br₂.", "Our list of phases has no other structure of this formula, so none was compared.", "In a crystal of molecules, the gap in r²SCAN+rVV10 was typically 35 to 45% narrower than by G₀W₀ in our tests."], "structure": {"cell": {"a": 5.63, "b": 7.844, "c": 14.448, "alpha": 96.38, "beta": 99.61, "gamma": 91.53}, "sites": [["C", "2i", 0.0197, 0.2472, 0.4124], ["C", "2i", 0.0312, 0.127, 0.8669], ["C", "2i", 0.0678, 0.3472, 0.2368], ["C", "2i", 0.0822, 0.4016, 0.1446], ["C", "2i", 0.0858, 0.2643, 0.701], ["C", "2i", 0.1232, 0.8285, 0.2932], ["C", "2i", 0.1243, 0.6497, 0.9272], ["C", "2i", 0.1417, 0.7401, 0.7501], ["C", "2i", 0.1517, 0.8984, 0.2115], ["C", "2i", 0.1677, 0.7905, 0.6627], ["C", "2i", 0.2316, 0.3346, 0.4012], ["C", "2i", 0.2418, 0.2229, 0.8629], ["C", "2i", 0.2548, 0.3834, 0.3143], ["C", "2i", 0.2679, 0.2892, 0.779], ["C", "2i", 0.3184, 0.7355, 0.9077], ["C", "2i", 0.4565, 0.2014, 0.0244], ["H", "2i", 0.0018, 0.2063, 0.4802], ["H", "2i", 0.0074, 0.0725, 0.9301], ["H", "2i", 0.1065, 0.3189, 0.637], ["H", "2i", 0.122, 0.6171, 0.9979], ["H", "2i", 0.3132, 0.973, 0.2069], ["H", "2i", 0.3315, 0.8598, 0.6555], ["H", "2i", 0.3776, 0.3621, 0.4607], ["H", "2i", 0.4166, 0.4513, 0.3038], ["H", "2i", 0.4322, 0.3625, 0.7765], ["H", "2i", 0.4378, 0.6554, 0.0733], ["O", "2i", 0.2589, 0.4863, 0.1298], ["O", "2i", 0.3128, 0.1024, 0.0482], ["O", "2i", 0.3318, 0.7799, 0.8216], ["N", "2i", 0.4318, 0.2618, 0.939], ["Br", "2i", 0.3718, 0.8623, 0.4014]], "relaxed_in": "r²SCAN+rVV10", "before_relaxation": {"source": "a measured one from the Crystallography Open Database", "space_group": "P-1", "cell": {"a": 5.722, "b": 7.968, "c": 14.558, "alpha": 96, "beta": 100, "gamma": 92.56}, "sites": [["C", "2i", 0.0194, 0.2427, 0.4105], ["C", "2i", 0.0301, 0.1282, 0.8665], ["C", "2i", 0.0657, 0.3451, 0.2363], ["C", "2i", 0.0806, 0.3989, 0.1445], ["C", "2i", 0.0847, 0.2658, 0.7019], ["C", "2i", 0.1227, 0.8278, 0.2928], ["C", "2i", 0.1261, 0.6525, 0.9278], ["C", "2i", 0.1412, 0.7427, 0.7508], ["C", "2i", 0.1514, 0.8974, 0.2115], ["C", "2i", 0.1676, 0.7941, 0.6642], ["C", "2i", 0.2291, 0.3308, 0.4003], ["C", "2i", 0.2395, 0.2241, 0.8623], ["C", "2i", 0.2509, 0.3804, 0.3141], ["C", "2i", 0.2651, 0.2914, 0.779], ["C", "2i", 0.3184, 0.7368, 0.9089], ["C", "2i", 0.454, 0.2003, 0.0233], ["H", "2i", 0.0054, 0.2075, 0.4698], ["H", "2i", 0.0127, 0.081, 0.9224], ["H", "2i", 0.1019, 0.3117, 0.6455], ["H", "2i", 0.1257, 0.6261, 0.9899], ["H", "2i", 0.2937, 0.9618, 0.2092], ["H", "2i", 0.3101, 0.8527, 0.6567], ["H", "2i", 0.3553, 0.3562, 0.4525], ["H", "2i", 0.3936, 0.4395, 0.3071], ["H", "2i", 0.4074, 0.3548, 0.7758], ["H", "2i", 0.4421, 0.6798, 0.076], ["O", "2i", 0.2543, 0.4841, 0.1291], ["O", "2i", 0.3134, 0.1009, 0.0466], ["O", "2i", 0.3326, 0.7829, 0.8227], ["N", "2i", 0.4296, 0.2632, 0.9392], ["Br", "2i", 0.3711, 0.8614, 0.4004]]}}, "values": {"formation_energy_eV_per_atom": -0.15, "energy_above_hull_meV_per_atom": 275, "cohesive_energy_eV_per_atom": 5.36, "band_gap_eV": 2.04, "gap_is_direct": false, "least_direct_gap_eV": 2.17, "density_g_per_cm3": 1.83, "volume_Å3_per_atom": 10.07, "magnetic_order": "none", "covalent_groups_of_non_metals_per_formula_unit": {"C16H10BrNO3": 1}, "dimensions_of_bonding": 0, "is_polar": false, "nearest_neighbours_Å": {"H–N": 1.02, "C–H": 1.08, "C–O": 1.22, "C–C": 1.35, "C–Br": 1.91}, "neighbours": {"C1, C2, C5, C7, C9, C10, C11, C13 and C14": "1 H at 1.08 Å and 2 C at 1.35 to 1.44 Å (C–C–C 119 to 121°)", "C3": "3 C (2 at 1.40 and 1 at 1.46 Å)", "C4, C8 and C15": "1 O at 1.24 to 1.36 Å and 2 C at 1.35 to 1.50 Å", "C6": "2 C at 1.39 Å (121° apart) and 1 Br at 1.91 Å", "C12": "2 C at 1.40 Å and 1 N at 1.40 Å", "C16": "1 O at 1.22 Å, 1 N at 1.36 Å and 1 C at 1.50 Å", "H1, H2, H3, H4, H5, H6, H7, H8 and H9": "1 C at 1.08 Å", "H10": "1 N at 1.02 Å, facing 1 O at 1.97 Å (N–H···O 163°)", "O1 and O2": "1 C at 1.22 to 1.24 Å", "O3": "2 C at 1.34 and 1.36 Å (119° apart)", "N": "1 H at 1.02 Å and 2 C at 1.36 and 1.40 Å (C–N–C 127°)", "Br": "1 C at 1.91 Å"}, "lowest_mixture_of_other_formulas": [{"formula": "C", "share_of_atoms": 0.516}, {"formula": "H2O", "space_group": "R-3", "share_of_atoms": 0.29, "formation_energy_eV_per_atom": -1.067, "structure_is_from": "the Materials Project"}, {"formula": "NH4Br", "space_group": "P-43m", "share_of_atoms": 0.194, "formation_energy_eV_per_atom": -0.6, "structure_is_from": "the Materials Project"}], "energy_above_that_mixture_meV_per_atom": 275}, "measured": ["Measured at 100 K: a = 5.722 Å, b = 7.968 Å, c = 14.558 Å, α = 96.00°, β = 100.00° and γ = 92.56° (Gomes et al., Acta Crystallographica B, 2013; COD 2105458). The relaxed volume is 3.7% smaller. In the measured cell, the relaxed fractional coordinates put every atom but H within 0.05 Å of its measured place, and every H within 0.20 Å. A measured place of H is often rough, above all where it was found with X-rays, which hardly see H and put it too near the atom that it is bonded to."], "notes_on_the_results": {"notes": ["DFT reaches this structure both by itself and after a learned potential has taken the relaxation's first steps. No distortion of lower symmetry was looked for, except any that an order of spins or orbitals brings, so the crystal may be unstable against one.", "The strongest bonds, judged by their lengths, form separate C₁₆H₁₀O₃NBr groups, and the shortest contact between those is H–O at 1.97 Å. Between atoms other than H it is C–O at 2.91 Å.", "No moments survive from a start with parallel spins.", "The band gap is indirect, from the zone-boundary point k = (0, 0.5, −0.5) to the zone-boundary point k = (0.5, 0, 0). The least direct gap lies at the zone-boundary point k = (0.5, 0, 0). Here k is in the reciprocal axes of the conventional cell."]}, "run_times": {"relaxation_and_ground_state": ["The learned potential PET-MAD, first guess at the structure, which DFT may not use (62 atoms): 69 s on 4 vCPUs (AMD EPYC).", "r²SCAN+rVV10 single point, 2 runs (62 atoms, 16 k-points, spin-polarised): 10 to 11 s each on 16 vCPUs (AMD EPYC).", "r²SCAN+rVV10 relaxation, 4 runs (62 atoms): from 13 s (18 k-points, 2 steps) to 1.9 min (16 k-points, 13 steps) on 16 vCPUs, summing to 2.9 min.", "r²SCAN+rVV10 single point with band energies, 2 runs (62 atoms, 18 k-points): 13 s (bands at 14 k-points) and 14 s (bands at 53 k-points) on 16 vCPUs.", "Together these used 64 vCPU-minutes."]}}